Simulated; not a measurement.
{"formula": "ZrTi3C2", "space_group": "P-3m1", "property": "orbital make-up of the electronic states", "method": {"name": "r²SCAN, with Löwdin's projections of the states", "program": "our DFT code", "known_error": "In our tests on 61 crystals, our DFT code and VASP agreed within 0.05 eV on a centre and 1 point on a share nine times in ten, but another choice of orbitals often changes a share by 10 to 60% of itself, and typically moves a centre by 0.1 eV, or by 0.3 for an early metal's d and 0.7 for a metal's p."}, "notes": ["Our DFT code projects the states on free atoms' orbitals, made orthogonal by Löwdin's method, and our own script averages over energy, so counts and shares are approximate.", "A shell's centre is the mean energy of the middle 80% of its filled states, over all its element's atoms, and its marks are the means around their 10% and 90% points. Its count includes its share of the bonds, so a formally empty shell has one too.", "Energies are from the Fermi level, and states are counted down to −17 eV. A shell may have gaps between its marks, so its centre is a mean and needn't be a level. Weight in a distant band can pull a mark far out, and the centre too.", "Densities of states are of both spins, and are converged to about 5%, except beside narrow peaks and in dips. Those at the Fermi level are averaged over about 0.1 eV, so beside a steep edge they take in its tail.", "The rest of the states lies in shells that aren't named, such as most elements' outer s, or in no orbital, as between the atoms. Most metals' empty p shells aren't projected on, so their neighbours' counts and shares take in part of that weight."], "caution": "The crystal's structure or ground state is in some doubt; see the notes after the results.", "values": {"filled_shells": {"Zr 4d": {"electrons_per_atom": 3.0, "centre_eV": -2.16, "lower_mark_eV": null, "upper_mark_eV": -0.4}, "Ti 3d": {"electrons_per_atom": 2.8, "centre_eV": -1.88, "lower_mark_eV": -5.7, "upper_mark_eV": -0.3}, "C 2p": {"electrons_per_atom": 3.4, "centre_eV": -3.34, "lower_mark_eV": -4.6, "upper_mark_eV": -2.1}}, "states_at_the_fermi_level_per_eV_per_atom": 0.55, "mean_states_per_eV_per_atom_in_ranges_from_the_fermi_level": {"−1.5 to 0 eV": 0.82, "−0.3 to 0 eV": 0.66, "0 to 0.3 eV": 0.8, "0 to 1.5 eV": 0.61}, "shares_at_the_fermi_level_percent": {"Ti 3d": 68, "Zr 4d": 18, "C 2p": 5, "the rest": 10}, "states_at_the_fermi_level_per_eV_per_atom_of_its_element": {"Zr 4d": 0.59, "Ti 3d": 0.75, "C 2p": 0.075}}, "structure": {"cell": {"a": 6.247, "c": 5.102}, "sites": [["Zr", "2d", "1/3", "2/3", 0.2688], ["Ti", "6i", 0.1678, 0.8322, 0.7793], ["C", "1a", 0, 0, 0], ["C", "3e", 0.5, 0, 0]], "relaxed_in": "r²SCAN", "starting_structure": "a calculated one from the Alexandria database"}, "ground_state": {"method": "r²SCAN", "program": "our DFT code", "energy_above_hull_meV_per_atom": 78, "magnetic_order": "ferromagnetic", "kind_of_order_is_decided_in_this_method": false}, "notes_on_the_results": {"notes": ["Part of Zr 4d lies far down, among the s bands, which pull its lower mark down to −6.8 eV, so that isn't given as a value.", "Within 1.5 eV of the Fermi level the density of states, per eV and atom and averaged over about 0.1 eV, is highest (1.26) at −0.55 eV. It stays above half of that from −1.48 to −0.12 eV. Within 1.5 eV of the Fermi level it is lowest (0.47) at +0.70 eV.", "The remaining notes are on the crystal's structure and ground state.", "The magnetic order is undecided, since a rougher run with opposed spins, which are slight within the atomic spheres, ended near or below parallel spins and wasn't followed up. DFT often gives a metal weak moments that the real one lacks, so this one's may not be real."]}, "run_times": {"this_property": ["Our DFT code, r²SCAN single point with density of states (12 atoms, 7×7×7 k-mesh, 1,872-point k-mesh for the density of states, spin-polarised): 37 s on 16 vCPUs (AMD EPYC)."]}}